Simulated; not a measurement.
{"film": "Mo", "face": "Mo(110)", "precursor": "MoOCl4", "co_reactants": ["N2H4"], "about": "A calculated cycle of thermal atomic layer deposition (ALD), in growth on one face of the film itself, so it says nothing of nucleation on another material. Its values are calculated, and use a measurement only where they say so. The precursor and the process may never have been tried, and volatility wasn't calculated. * marks an adsorbed species, (g) a gas and (s) a solid. Formulas show which atoms are joined, and no multiple bonds.", "caveat": "In rev-vdW-DF2's tests of this slab with Cl, CO and an adatom, a finer k-mesh than the energies' moved an energy of adsorption by up to 0.03 eV (1.5%), a wider cell (where the site was the same) by 0.02 eV (0.8%), and more held layers by 0.02 eV (0.9%), where the percentages are of those energies' mean size.", "series": ["Thermal ALD on Mo(110) with N2H4, in which the metal's precursor changes", "Thermal ALD on Mo(110) from MoOCl4, in which the co-reactant changes", "Thermal ALD from MoOCl4 and N2H4, in which the film or its face changes"], "conditions": "MoOCl4 at 10 Pa for 2 s, then N2H4 at 100 Pa for 10 s, each followed by 5 s in vacuum.", "method": {"slab": "The slab was cut from the crystal at rev-vdW-DF2's lattice (a = 3.149 Å), and is 6.7 Å thick, with its lowest 50% of atoms held.", "dft": "Plane-wave PAW DFT in our DFT code. Each adsorbed fragment and each step was calculated alone on a slab about 11 to 14 Å wide. Learned potentials proposed poses and paths, and rev-vdW-DF2 gave the structures and the adsorbates' harmonic vibrations. r²SCAN+rVV10, optB88-vdW and RPBE are single points on those. optB88-vdW is close kin to rev-vdW-DF2, so their agreement shows little. RPBE has no dispersion, and can leave a molecule unbound on those structures, which acts as a false barrier to its landing, so its kinetics means little for bulky precursors.", "network": "The steps were listed by rule: the loss of each ligand, the scissions of small fragments, chosen transfers of H and of ligands, and the ways to volatile products. A step outside that list may be faster. A metal complex or silane that any of our cycles doses is taken only in the pose in which it lands, even where a step makes it on the face. Some have a form that is lower by 0.2 to about 2 eV, so such a step can be far too slow.", "rates": "Harmonic transition-state theory, on the adsorbates' own modes less a saddle's lowest, with those under 50 cm⁻¹ raised to that, and ideal gases with their full entropy. There's no tunnelling, and equivalent paths count once. Diffusion and a molecule's landing in its adsorbed state are assumed to have no barrier. An atom joins or leaves a solid, with no barrier, as a bare adatom. On a flat face a lone one usually lies well above the solid, so the last ligand may leave more easily at a real step or island. A metal atom can also do so with one of the face's O, as at a kink, and in a further run with one halogen. Either can give etching, which may or may not be real. Where DFT's layers of a compound film's own elements, or of Al or Zn, gather into islands, atoms also pass straight between those and the solids, which can speed etching as well as growth, though a step's values are a lone adatom's. Other atoms first have to leave theirs.", "simulation": "Our own mean-field rate equations, with 15 sites a nm² and nothing fitted to measurements, ran from the clean face for up to 100 cycles. Residues can go on building up for thousands, so even a growth that isn't marked as still changing may later fall, or stop. By-products never return, one with a metal, Si or B but no C or H leaves no faster than its vapour pressure in that functional allows (where it isn't also a reactant, and the calculated solids and 100 Pa of O2 can make it up; RPBE's is often many powers of ten above the others', and can give false etching), and the face keeps its structure. In a cycle, residues stay on top and block the face, and a solid that their chemical potentials favour is only noted. The precursor was also run by itself, on the steps that all its cycles on this face share, and once more with its metal's carbides, nitrides, oxides and phosphides free to grow and one atomic layer of the film within reach. Any carbon of its own can also become graphite, with no barrier, in a third such run, and in no other. In those three its own O, and its N except on a nitride, are crowded as its other fragments are. No other solid has a surface of its own, so the model can miss the growth of an oxide that ends a real window. The cycles ended sooner only where they repeated exactly, or were very slow to integrate. Any others are marked as still changing if their deposit varied by over 5% plus 0.005 atoms a nm² in the last 30, unless they swing. A swing's mean can depend on the time steps. Bare foreign adatoms that are under 1e-20 a site name no solid, unless the face also holds islands of them, or bare carbon chains.", "crowding": "A fragment's binding weakens as in DFT's layers of it, or of one with the same two or more atoms other than H, and steeply beyond the densest, which a small cell can make too sharp for a large ligand. Any other, and NH3, is raised by the layer's spreading pressure times its van der Waals footprint, and if it's volatile by at most its binding. Any attraction in DFT's layers is left out, unless single atoms gather into islands. A gas with a calculated vapour pressure counts as volatile above 1e-4 Pa, a sharp switch that can itself start or stop the growth. Only this cycle's own layers lend their curves, so another cycle on this face may crowd the same fragment differently. A molecule that may lie on top of the layer takes almost no room, so one that evaporates slowly can pile up past a layer. A metal complex's saddle is raised as its reactants are, and any other by the mean of its two sides. There are no hydrogen bonds between unlike species, so NH3 and H2O are hindered too much. In 5678 of our rev-vdW-DF2 calculations of a fragment or a saddle in a layer of another, made after this rule was chosen, the mean rise was 0.52 eV, and 0.80 eV by this rule, whose mean error was 0.50 eV (77% of the rises' mean size). 40% of those layers were of O, CO, Cl or F, and 75% on pure metals. A full layer can jam, since a step's products need their whole size in it, which can give a false lack of growth. Growth can be very sensitive to those sizes: making one residue 7% smaller cut one cycle's a hundredfold, and giving fragments that differ only in H their own sizes, in place of one, moved some onsets by over 200 K, in several functionals alike. The model also assumes that H crowds only H, that bare metal atoms crowd only each other, that a co-reactant's own O, N, halogen, Si, B, Al or Zn species crowd only each other (but for O beside a halide or oxide precursor), and that all the rest crowd each other. In DFT's layers those groups do crowd each other. The assumption stands in for a real layer's defects and for reactions on top of it, so the groups' amounts can add up to more than a real face holds. One further run has a single group."}, "checks_against_measurements": ["This model missed our pass mark against published processes (70% of each outcome right, and temperatures within 50 K, better than guessing their median and 75% in order). So did an earlier version, whose cases guided its changes. It ran at its own doses, on flat faces, and is fitted to no case, but wasn't built blind to any. Growth counted, self-limited or not, at any temperature that the paper tried, unless one foreign solid stayed favoured. The figures are rev-vdW-DF2's. Its new cases are too few for a pass. Of 6 processes that grew the metal, it grew it in 3, but all of those are just old cases with one more dose. In 6 that grew an oxide or a nitride, it grew no metal, but nothing else either. For 7 precursors, its temperatures of decomposition were a mean 219 K from the published ones (42% of the absolute temperature; +162 K with its sign), or 120 K (23%; +40 K) if their carbon can become graphite, against 85 K for guessing their median. Many of the published ones are only upper bounds, and one is disputed. On the old cases, which are no test of the changes, it grew the metal in 19 of the 24 that did (RPBE in 4, and rev-vdW-DF2 in 2 if every adsorbate crowds every other), and wrongly in 3 of the 11 that didn't. It was off by 78 K (16%; +58 K) in 18 lowest reported temperatures of growth, against 47 K for guessing, and by 267 K (50%; +255 K) in 8 of decomposition, or 126 K (24%; +37 K) with graphite, against 86 K. Temperatures outside 50 to 650 °C count as those ends, and without graphite 9 of the 15 precursors didn't decompose below 650 °C. Most of the processes that grew the metal burn the ligands of Ru, Rh or Ir, and none confirms the model's growth from a chloride, or of a silicide or an aluminide.", "Against the tabulated enthalpies of 26 whole reactions of 12 precursors (halides, carbonyls and RuO₄), for each molecule of precursor, the mean absolute error was 1.57 eV (47% of the mean size) in rev-vdW-DF2, 1.59 (47%) in r²SCAN+rVV10, 1.94 (57%) in optB88-vdW and 1.76 (52%) in RPBE. Every one was too far uphill in every method, so the methods' spread doesn't show this error. VASP repeated three of them in all but RPBE, and was a further 0.05 to 0.36 eV uphill (2% to 13% of the error). In rev-vdW-DF2, 93 differences between them of over 0.3 eV (5.1 on average) were 15% off, and 95% had the right sign. So rev-vdW-DF2 missed our pass mark (0.5 eV and 15%). For 3 that burn two precursors' ligands, the mean absolute error was 5.53 eV (8.9% of the mean size) in rev-vdW-DF2, 4.46 (7.1%) in r²SCAN+rVV10, 5.67 (9.1%) in optB88-vdW and 4.88 (7.8%) in RPBE. So rev-vdW-DF2 missed our pass mark (the same).", "Against 15 barriers of small molecules on Ru, Rh, Ir and NiAl, derived from measurements (three are those of functionals that match molecular beams, one of them RPBE), the mean absolute error was 0.41 eV (46% of the mean size) in rev-vdW-DF2, 0.50 (55%) in r²SCAN+rVV10, 0.35 (39%) in optB88-vdW and 0.16 (18%) in RPBE. On average rev-vdW-DF2 put the 7 from the gas 0.56 eV (77%) too low, the 5 splittings on the surface 0.29 eV (31%) too low and the 3 recombinations 0.28 eV (22%) too high. In rev-vdW-DF2, 29 differences between them of over 0.2 eV (0.87 on average) were 58% off, and 86% had the right sign. So rev-vdW-DF2 missed our pass mark (0.2 eV and 25%, with differences under 50% off and 85% right in sign). RPBE met it. Trends between faces are barely tested. No measured case had a halogen, a precursor or a large ligand, or was on Mo or a silicide.", "Against 9 binding energies of H, O and small molecules on Ru, Rh and Ir, derived from measurements, the mean absolute error was 0.33 eV (29% of the mean size) in rev-vdW-DF2, 0.49 (43%) in r²SCAN+rVV10, 0.33 (29%) in optB88-vdW and 0.29 (25%) in RPBE. In rev-vdW-DF2, all of them were too strong. RPBE's error is mostly that of NH₃ and two alkanes, which it binds too weakly or not at all. In rev-vdW-DF2, 7 differences between them of over 0.2 eV (0.61 on average) were 25% off, and 100% had the right sign. So rev-vdW-DF2 missed our pass mark (0.2 eV and 25%, with differences under 50% off and 85% right in sign). Trends between faces are barely tested. No measured case had a halogen, a precursor or a large ligand, or was on Mo or a compound."], "this_network": {"fragments": 36, "steps": {"with a saddle": 51, "with no saddle on their lowest proposed path": 4, "with an estimated top": 4, "dropped, since a fragment of theirs falls apart by itself": 2, "left out for want of a value": 1}, "layers": 9, "left_out": ["MoCl* + H* → Mo* + HCl*"]}, "how_steps_are_given": "Each functional's list is the reaction energy and the barrier (electronic, in eV), and log10 of the rate constant per second at 200, 300 and 400 °C. All are for the bare face, and count from reactants that lie apart, so crowding changes them. A rate is the constant times each reactant's coverage, and a landing's is for one site at its dose's pressure. The bonds and the prefactor are rev-vdW-DF2's, and the prefactor goes with the electronic barrier at 300 °C. The lists of fastest steps rank only scissions, chosen transfers and desorption, and not additions or most other reverse steps, which may be faster.", "cycle": {"simulation": "rev-vdW-DF2's at 400 °C", "outcome": "no growth of Mo, with solid MoO2 favoured", "route": "A closed route for one unit of film, which doesn't run at any useful rate. It's pieced together from the commonest steps in any of that simulation's cycles, with a preference for taking up a co-reactant and for ordinary by-products.", "net": {"reaction": "MoOCl4(g) + 3/2 N2H4(g) → Mo(s) + 3/2 N2(g) + 4 HCl(g) + H2O(g)", "electronic energy, and free energy at 200, 300 and 400 °C with each gas at 1 bar, in eV": {"rev-vdW-DF2": [0.48, -2.67, -3.21, -3.76], "r²SCAN+rVV10": [0.6, -2.55, -3.1, -3.64], "optB88-vdW": [0.65, -2.5, -3.04, -3.59], "RPBE": [0.08, -3.07, -3.62, -4.16]}, "agreement": "The functionals agree on the sign at 300 °C, where they differ by up to 0.58 eV, or 18% of its mean size.", "by_other_methods": {"about": "Enthalpy at 298 K, partly from measurement. The gases and the solid's free atoms are in each method, in Gaussians, with rev-vdW-DF2's vibrations. The atoms condense by their elements' measured enthalpies of sublimation (CRC Handbook, 2000), and a compound forms from its elements in rev-vdW-DF2. It has no spin–orbit coupling, whose lowering of a heavy atom would put deposition further downhill. No rate or simulation uses it. Against the tabulated enthalpies of 12 reductions of gaseous halides and oxides by H₂, the mean absolute error was 0.46 eV (20% of the mean size) in ωB97M-V, 0.55 (23%) in ωB97M(2) and 0.35 (15%) in CCSD(T). So ωB97M-V missed our pass mark (0.5 eV and 15%). On the 26 reactions by which the slabs' methods were checked, the mean absolute error was 0.72 eV (21% of the mean size) in ωB97M-V, 0.85 (25%) in ωB97M(2) and 0.32 (9.4%) in CCSD(T). On the 3 that burn ligands, the mean absolute error was 1.68 eV (2.7% of the mean size) in ωB97M-V, 1.68 (2.7%) in ωB97M(2) and 0.32 (2.1%) in CCSD(T) (on the 1 that gave a value). No scored case had Rh or Ir.", "enthalpy_at_25_°C_eV": {"CCSD(T)": -2.38, "ωB97M-V": -2.42, "ωB97M(2)": -1.81}}}, "doses": [{"dose": "MoOCl4", "sum": "MoOCl4(g) + 4 H* → Mo(s) + 4 HCl(g) + O*", "steps": [{"step": "MoOCl4(g) → MoOCl4*", "rev-vdW-DF2": [-6.07, 0.0, 3.7, 3.7, 3.6], "r²SCAN+rVV10": [-6.79, 0.0, 3.7, 3.7, 3.6], "optB88-vdW": [-5.98, 0.0, 3.7, 3.7, 3.6], "RPBE": [-3.88, 0.0, 3.7, 3.7, 3.6]}, {"step": "MoOCl4* → MoCl4* + O*", "note": "In DFT further bonds parted beyond its top.", "rev-vdW-DF2": [-1.16, 0.16, 10.8, 11.0, 11.2], "r²SCAN+rVV10": [-1.18, 0.18, 10.5, 10.8, 11.0], "optB88-vdW": [-1.22, 0.12, 11.1, 11.4, 11.5], "RPBE": [-1.12, 0.12, 11.1, 11.3, 11.5], "bonds_at_the_saddle": "Mo–O 2.56 Å", "log10_prefactor": 12.4}, {"step": "MoCl4* → MoCl2* + 2 Cl*, with no saddle by assumption", "note": "Many starts of MoCl4* fell apart as they relaxed on the learned potential PET-MAD, so the simulation lets it split and rejoin with no saddle, beside any path that has one. DFT didn't test that.", "reaction_energy_eV": {"rev-vdW-DF2": -0.99, "r²SCAN+rVV10": -0.95, "optB88-vdW": -0.99, "RPBE": -1.17}}, {"step": "MoCl2* → MoCl* + Cl*", "rev-vdW-DF2": [0.04, 0.38, 8.8, 9.5, 10.0], "r²SCAN+rVV10": [-0.01, 0.35, 9.1, 9.8, 10.2], "optB88-vdW": [0.06, 0.4, 8.6, 9.3, 9.9], "RPBE": [0.11, 0.49, 7.7, 8.6, 9.2], "bonds_at_the_saddle": "Mo–Cl 2.88 Å", "log10_prefactor": 12.8}, {"step": "MoCl* → Mo* + Cl*", "rev-vdW-DF2": [-0.3, 0.09, 11.7, 11.9, 12.0], "r²SCAN+rVV10": [-0.32, 0.08, 11.8, 12.0, 12.1], "optB88-vdW": [-0.28, 0.09, 11.7, 11.9, 12.0], "RPBE": [-0.19, 0.14, 11.2, 11.5, 11.6], "bonds_at_the_saddle": "Mo–Cl 2.72 Å", "log10_prefactor": 12.7}, {"step": "Mo* → Mo(s)", "reaction_energy_eV": {"rev-vdW-DF2": -1.12, "r²SCAN+rVV10": -1.18, "optB88-vdW": -1.03, "RPBE": -0.99}}, {"step": "H* + O* → OH*", "times": "4", "rev-vdW-DF2": [1.12, 1.76, -4.9, -1.6, 0.7], "r²SCAN+rVV10": [1.17, 1.86, -5.9, -2.5, 0.0], "optB88-vdW": [1.12, 1.82, -5.4, -2.1, 0.3], "RPBE": [1.11, 1.74, -4.6, -1.4, 0.8], "bonds_at_the_saddle": "O–H 1.16 Å", "log10_prefactor": 13.9}, {"step": "Cl* + OH* → HCl* + O*", "times": "4", "note": "Its lowest proposed path had no saddle. Any further barrier is the height of a pose on that path over the lowest one.", "rev-vdW-DF2": [1.37, 1.37, 1.0, 3.4, 5.0], "r²SCAN+rVV10": [1.51, 1.51, -0.5, 2.2, 4.0], "optB88-vdW": [1.35, 1.35, 1.2, 3.6, 5.2], "RPBE": [1.16, 1.16, 2.9, 4.9, 6.3], "log10_prefactor": 15.4}, {"step": "HCl* → HCl(g)", "times": "4", "rev-vdW-DF2": [0.36, 0.36, 10.5, 11.1, 11.4], "r²SCAN+rVV10": [0.43, 0.43, 9.8, 10.4, 10.9], "optB88-vdW": [0.37, 0.37, 10.4, 11.0, 11.3], "RPBE": [-0.06, 0.0, 13.0, 13.1, 13.1], "log10_prefactor": 14.2}]}, {"dose": "N2H4", "sum": "3/2 N2H4(g) + O* → 3/2 N2(g) + H2O(g) + 4 H*", "steps": [{"step": "N2H4(g) → N2H4*", "times": "3/2", "rev-vdW-DF2": [-1.73, 0.0, 5.2, 5.1, 5.1], "r²SCAN+rVV10": [-1.88, 0.0, 5.2, 5.1, 5.1], "optB88-vdW": [-1.71, 0.0, 5.2, 5.1, 5.1], "RPBE": [-0.91, 0.0, 5.2, 5.1, 5.1]}, {"step": "N2H4* → NH2NH* + H*", "times": "3/2", "rev-vdW-DF2": [-1.25, 0.58, 8.2, 9.0, 9.6], "r²SCAN+rVV10": [-1.34, 0.59, 8.1, 8.9, 9.5], "optB88-vdW": [-1.24, 0.63, 7.7, 8.6, 9.2], "RPBE": [-1.12, 0.69, 7.0, 8.0, 8.7], "bonds_at_the_saddle": "N–H 1.30 Å", "log10_prefactor": 14.1}, {"step": "NH2NH* → NHNH* + H*", "times": "3/2", "rev-vdW-DF2": [-0.79, 0.97, 5.1, 6.6, 7.6], "r²SCAN+rVV10": [-0.88, 1.0, 4.8, 6.3, 7.4], "optB88-vdW": [-0.76, 1.02, 4.6, 6.1, 7.3], "RPBE": [-0.65, 1.1, 3.8, 5.5, 6.7], "bonds_at_the_saddle": "N–H 1.45 Å", "log10_prefactor": 15.1}, {"step": "NHNH* → 2 NH*", "times": "3/2", "rev-vdW-DF2": [-2.44, 0.22, 11.5, 11.9, 12.1], "r²SCAN+rVV10": [-2.61, 0.25, 11.3, 11.7, 12.0], "optB88-vdW": [-2.48, 0.2, 11.8, 12.1, 12.3], "RPBE": [-2.42, 0.23, 11.4, 11.8, 12.1], "bonds_at_the_saddle": "N–N 1.80 Å", "log10_prefactor": 13.9}, {"step": "NH* → H* + N*", "times": "3", "rev-vdW-DF2": [-0.2, 1.16, 2.6, 4.5, 5.9], "r²SCAN+rVV10": [-0.25, 1.21, 2.1, 4.1, 5.5], "optB88-vdW": [-0.2, 1.22, 2.0, 4.0, 5.4], "RPBE": [-0.2, 1.19, 2.4, 4.3, 5.7], "bonds_at_the_saddle": "N–H 1.30 Å", "log10_prefactor": 14.8}, {"step": "2 N* → N2*", "times": "3/2", "rev-vdW-DF2": [1.97, 2.59, -13.7, -8.9, -5.6], "r²SCAN+rVV10": [2.1, 2.78, -15.8, -10.7, -7.0], "optB88-vdW": [2.07, 2.63, -14.1, -9.3, -5.8], "RPBE": [2.01, 2.6, -13.8, -9.0, -5.6], "bonds_at_the_saddle": "N–N 1.82 Å", "log10_prefactor": 13.8}, {"step": "N2* → N2(g)", "times": "3/2", "rev-vdW-DF2": [1.61, 1.61, -0.6, 2.4, 4.4], "r²SCAN+rVV10": [1.8, 1.8, -2.6, 0.7, 3.0], "optB88-vdW": [1.5, 1.5, 0.6, 3.3, 5.2], "RPBE": [0.78, 0.78, 8.3, 9.7, 10.6], "log10_prefactor": 16.5}, {"step": "H* + O* → OH*", "times": "2", "values": "as above"}, {"step": "2 OH* → H2O* + O*", "rev-vdW-DF2": [0.32, 0.55, 8.0, 8.9, 9.5], "r²SCAN+rVV10": [0.41, 0.61, 7.4, 8.4, 9.1], "optB88-vdW": [0.34, 0.58, 7.7, 8.6, 9.2], "RPBE": [0.06, 0.52, 8.4, 9.2, 9.7], "bonds_at_the_saddle": "O–H 1.19 Å, H–O 1.23 Å", "log10_prefactor": 13.7}, {"step": "H2O* → H2O(g)", "rev-vdW-DF2": [0.68, 0.68, 8.4, 9.4, 10.2], "r²SCAN+rVV10": [0.79, 0.79, 7.2, 8.5, 9.3], "optB88-vdW": [0.69, 0.69, 8.3, 9.4, 10.1], "RPBE": [0.29, 0.29, 12.5, 12.9, 13.1], "log10_prefactor": 15.4}]}]}, "competing_reactions": {"fastest_steps_of_each_reactant_and_ligand": {"MoOCl4*": [{"step": "MoOCl4* → MoOCl2* + 2 Cl*, with no saddle by assumption", "note": "Many starts of MoOCl4* fell apart as they relaxed on the learned potential PET-MAD, so the simulation lets it split and rejoin with no saddle, beside any path that has one. DFT didn't test that.", "reaction_energy_eV": {"rev-vdW-DF2": -1.42, "r²SCAN+rVV10": -1.4, "optB88-vdW": -1.46, "RPBE": -1.45}}, {"step": "MoOCl4* → MoOCl3* + Cl*", "rev-vdW-DF2": [-1.06, 0.0, 12.2, 12.2, 12.2], "r²SCAN+rVV10": [-1.11, 0.0, 12.3, 12.3, 12.3], "optB88-vdW": [-1.06, 0.0, 12.3, 12.3, 12.3], "RPBE": [-0.89, 0.0, 12.3, 12.3, 12.3], "bonds_at_the_saddle": "Mo–Cl 2.58 Å", "log10_prefactor": 12.3}, {"step": "MoOCl4* → MoCl4* + O*", "values": "as above"}, {"step": "MoOCl4* → MoOCl4(g)", "rev-vdW-DF2": [6.07, 6.07, -46.6, -35.5, -27.7], "r²SCAN+rVV10": [6.79, 6.79, -54.3, -41.8, -33.1], "optB88-vdW": [5.98, 5.98, -45.6, -34.7, -27.0], "RPBE": [3.88, 3.88, -23.3, -16.2, -11.3], "log10_prefactor": 17.9}], "N2H4*": [{"step": "N2H4* → 2 NH2*", "rev-vdW-DF2": [-2.65, 0.28, 11.2, 11.6, 11.9], "r²SCAN+rVV10": [-2.78, 0.39, 10.0, 10.7, 11.1], "optB88-vdW": [-2.7, 0.24, 11.6, 12.0, 12.2], "RPBE": [-2.57, 0.27, 11.3, 11.7, 12.0], "bonds_at_the_saddle": "N–N 1.79 Å", "log10_prefactor": 14.1}, {"step": "N2H4* → NH2NH* + H*", "values": "as above"}, {"step": "N2H4* + O* → NH2NH* + OH*", "rev-vdW-DF2": [-0.13, 0.69, 6.7, 7.7, 8.5], "r²SCAN+rVV10": [-0.17, 0.74, 6.1, 7.3, 8.1], "optB88-vdW": [-0.13, 0.7, 6.5, 7.6, 8.4], "RPBE": [-0.02, 0.72, 6.3, 7.4, 8.2], "bonds_at_the_saddle": "N–H 1.39 Å, H–O 1.14 Å", "log10_prefactor": 13.7}, {"step": "N2H4* → N2H4(g)", "rev-vdW-DF2": [1.73, 1.73, -0.6, 2.5, 4.6], "r²SCAN+rVV10": [1.88, 1.88, -2.1, 1.2, 3.5], "optB88-vdW": [1.71, 1.71, -0.3, 2.6, 4.7], "RPBE": [0.91, 0.91, 8.2, 9.7, 10.7], "log10_prefactor": 17.7}]}, "the_precursor_alone": {"about": "One dose and purge of the precursor on the clean face at 400 °C, in rev-vdW-DF2's simulation.", "gases_given_off_less_taken_up_per_nm2": {"MoOCl4(g)": -16, "MoCl4(g)": 13, "Cl2(g)": 4.3, "MoOCl3(g)": 1.4, "MoO2Cl2(g)": 0.037}, "left_on_each_nm2": {"O*": 14}, "doubt": "For its gases to leave at 400 °C, the model's crowding has to weaken their binding: MoCl4's by at least 3.1 eV, Cl2's by at least 3.7 eV and MoOCl3's by at least 2.6 eV. On a real face they may stay, or react in another way.", "one_of_its_routes": "MoOCl4(g) → MoCl4(g) + O*", "steps": [{"step": "MoOCl4(g) → MoOCl4*", "values": "as above"}, {"step": "MoOCl4* → MoCl4* + O*", "values": "as above"}, {"step": "MoCl4* → MoCl4(g)", "rev-vdW-DF2": [5.74, 5.74, -42.1, -31.6, -24.3], "r²SCAN+rVV10": [5.91, 5.91, -43.9, -33.1, -25.5], "optB88-vdW": [5.64, 5.64, -41.0, -30.7, -23.5], "RPBE": [3.59, 3.59, -19.2, -12.7, -8.2], "log10_prefactor": 18.9}]}, "by_thermodynamics": {"about": "Each reactant's most favourable overall reaction by itself or with the film, whatever its rate, among the calculated solids and this network's gases, by rev-vdW-DF2's free energy at 300 °C.", "MoOCl4": {"reaction": "3/2 Mo(s) + MoOCl4(g) → 2 MoCl2(s) + 1/2 MoO2(s)", "electronic energy, and free energy at 200, 300 and 400 °C with each gas at 1 bar, in eV": {"rev-vdW-DF2": [-2.94, -1.76, -1.53, -1.3], "r²SCAN+rVV10": [-3.42, -2.24, -2.01, -1.78], "optB88-vdW": [-3.24, -2.06, -1.83, -1.6], "RPBE": [-1.34, -0.16, 0.08, 0.31]}, "agreement": "The functionals disagree on the sign at 300 °C, where they differ by up to 2.09 eV, or 153% of its mean size."}, "N2H4": {"reaction": "4 Mo(s) + N2H4(g) → 2 Mo2N(s) + 2 H2(g)", "electronic energy, and free energy at 200, 300 and 400 °C with each gas at 1 bar, in eV": {"rev-vdW-DF2": [-2.49, -3.43, -3.52, -3.62], "r²SCAN+rVV10": [-2.29, -3.23, -3.32, -3.42], "optB88-vdW": [-2.59, -3.53, -3.63, -3.73], "RPBE": [-1.28, -2.22, -2.32, -2.42]}, "agreement": "The functionals agree on the sign at 300 °C, where they differ by up to 1.31 eV, or 41% of its mean size."}}, "decomposition_in_the_gas": {"method": "Single points in Gaussian bases in our DFT code, on PBE0-D3(BJ) structures, for the single steps that a search with the learned potential OrbMol-v2 found likeliest. Saddles have transition-state theory's rates, and bonds that break without one a ceiling, from rejoining at every collision. The rates are for 10 Pa of the vapour in 100 Pa of N2, and are forward ones alone, so less is lost where the products rejoin. Surfaces, chains and routes of several steps aren't counted, and can be far faster. Against 5 measured rates of silanes' and aluminium alkyls' eliminations at high pressure, the rates were off by a mean factor of 18.1 in ωB97M-V, 19.8 in PBE0-D3(BJ) and 86.0 in r²SCAN-D4. As free-energy barriers, in ωB97M-V, 8 differences between them of over 0.2 eV (0.68 on average) were 29% off, and 100% had the right sign. So ωB97M-V missed our pass mark (tenfold, with differences under 50% off and 85% right in sign). No transition metal's rate was checked, nor the slowing at low pressure. These rates aren't in the simulation.", "MoOCl4": {"fastest_at_400_°C": "MoOCl4 → MoOCl3 + Cl", "log10 of a ceiling on the calculated channels' forward rate per second at 200, 300 and 400 °C": {"ωB97M-V": [-3.8, -0.9, 1.0], "PBE0-D3(BJ)": [-5.6, -2.3, -0.1], "r²SCAN-D4": [-8.2, -4.3, -1.8], "ωB97M(2)": [-5.7, -2.4, -0.2], "CCSD(T)": [-4.7, -1.6, 0.4]}}, "N2H4": {"fastest_at_400_°C": "N2H4 → 2 NH2", "doubts": ["The total lacks N2H4 → NHNH + H2, which has no rate but may be faster."], "log10 of a ceiling on the calculated channels' forward rate per second at 200, 300 and 400 °C": {"ωB97M-V": [-16.7, -11.6, -8.0], "PBE0-D3(BJ)": [-16.1, -11.1, -7.6], "r²SCAN-D4": [-13.5, -9.0, -5.9], "ωB97M(2)": [-16.8, -11.7, -8.1], "CCSD(T)": [-15.6, -10.7, -7.3]}}}}, "simulated_growth": {"about": "Simulated every 25 °C. Growth is the metal's atoms a nm² in the last cycle, and counts from 0.15. It's unlimited, as in chemical vapour deposition, if it's over 30 or if a dose of the precursor by itself still deposits over a quarter as much after 200 to 1,900 s of it, on the shared steps, which lack any traps or routes that this cycle's add. That deposit may then still be changing, by tenfold or more. What one reactant deposits otherwise is named at about that share, and etching is a net loss of the metal. Such rates assume an endless supply of gas. Self-limited growth needn't be saturated, since the cycle may clear the residues that stop a reactant by itself. A window is where growth is self-limited, the metal's share of the deposit is within 9 at.% of the film's, the precursor doesn't go on depositing with its residues, and no foreign solid is named. One is named only if it's favoured at the end of every dose (in unlimited growth, of the precursor's), among the elements and the incomplete set of compounds, nearly all binary, that were calculated. The face also has to hold over one atom a nm² of each of its foreign elements, even if only in whole ligands, so a solid may be favoured within a window too. Of several, the one that gains most for each of its atoms is named, though another may be more stable. All four functionals put every checked deposition from a halide, a carbonyl or RuO4 too far uphill, by about half of its enthalpy's mean size, so a lack of growth, or etching, may be false even where they agree.", "doubt": "Near or below the simulated amounts of NH*, N* and O*, DFT's layers rebuild the face or react, so their saturation is unsure, and a real face may go on reacting.", "rev-vdW-DF2": {"outcomes": {"50 to 75 °C": "no growth of Mo, with solid MoCl2 favoured", "100 to 125 °C": "no growth of Mo, with solid MoN favoured", "150 to 650 °C": "no growth of Mo, with solid MoO2 favoured"}, "°C": [100, 150, 200, 250, 300, 350, 400], "Mo in a cycle": [0, 0, 0, 0, 0, 0, 0], "Mo from the precursor alone": [0, 0, 0, 0, 0, 0, 0], "at_400_°C_where_the_cycles_give_no_growth": {"left_on_each_nm2": {"O*": 14, "N*": 9.2}}}, "r²SCAN+rVV10": {"outcomes": {"50 to 650 °C": "no growth of Mo, with solid MoO2 favoured"}, "°C": [100, 150, 200, 250, 300, 350, 400], "Mo in a cycle": [0, 0, 0, 0, 0, 0, 0], "Mo from the precursor alone": [0, 0, 0, 0, 0, 0, 0], "at_400_°C_where_the_cycles_give_no_growth": {"left_on_each_nm2": {"O*": 14, "N*": 11}}}, "optB88-vdW": {"outcomes": {"50 to 100 °C": "no growth of Mo, with solid MoCl2 favoured", "125 to 650 °C": "no growth of Mo, with solid MoO2 favoured"}, "°C": [100, 150, 200, 250, 300, 350, 400], "Mo in a cycle": [0, 0, 0, 0, 0, 0, 0], "Mo from the precursor alone": [0, 0, 0, 0, 0, 0, 0], "at_400_°C_where_the_cycles_give_no_growth": {"left_on_each_nm2": {"O*": 14, "N*": 8.5}}}, "RPBE": {"outcomes": {"50 to 625 °C": "no growth of Mo, with solid Mo4O11 favoured", "650 °C": "etching"}, "°C": [100, 150, 200, 250, 300, 350, 400], "Mo in a cycle": [0, 0, 0, 0, 0, 0, 0], "Mo from the precursor alone": [0, 0, 0, 0, 0, 0, 0], "at_400_°C_where_the_cycles_give_no_growth": {"left_on_each_nm2": {"O*": 14, "N*": 8.0}}}, "rev-vdW-DF2, if every adsorbate crowds every other": {"50 to 100 °C": "no growth of Mo, with solid MoCl2 favoured", "125 to 650 °C": "no growth of Mo, with solid MoO2 favoured"}, "rev-vdW-DF2, if a metal atom can join or leave the film with one halogen, as at a kink": {"50 to 75 °C": "no growth of Mo, with solid MoCl2 favoured", "100 to 125 °C": "no growth of Mo, with solid MoN favoured", "150 to 650 °C": "no growth of Mo, with solid MoO2 favoured"}}, "one_simulated_cycle": {"about": "Cycle 100 of rev-vdW-DF2's simulation at 400 °C, on each nm². Only the largest amounts are given.", "doses": [{"dose": "MoOCl4", "gases_given_off_less_taken_up": {"N2(g)": 0.3}, "left_after_its_purge": {"O*": 14, "N*": 8.6}}, {"dose": "N2H4", "gases_given_off_less_taken_up": {"H2(g)": 7.8, "N2H4(g)": -3.9, "N2(g)": 3.6}, "left_after_its_purge": {"O*": 14, "N*": 9.2}}]}, "simulated_window_up_to_400_°C": {"rev-vdW-DF2": "none", "r²SCAN+rVV10": "none", "optB88-vdW": "none", "RPBE": "none", "agreement": "No functional has one.", "rev-vdW-DF2, if every adsorbate crowds every other": "none", "rev-vdW-DF2, if the steps whose tops weren't found have no barrier": "none", "rev-vdW-DF2, if a metal atom can join or leave the film with one halogen, as at a kink": "none"}}